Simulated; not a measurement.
{"formula": "CaMg2Bi2", "space_group": "P-3m1", "property": "relaxed structure and formation energy", "method": {"name": "r²SCAN+rVV10", "program": "dft", "known_error": "On compounds with a large volume per atom in our tests, it missed measured formation enthalpies by 0.06 eV per atom and volumes by 1.7% on average."}, "notes": ["A learned potential took the relaxation's first steps, and DFT finished it. No distortion of lower symmetry was looked for, except any that an order of spins or orbitals brings, so the crystal may be unstable against one.", "The values with spin–orbit coupling rest on a further run, with no atom moved. All the others leave it out. In our tests on four compounds of Pb, formation energies lay 0.12 eV per atom below measured enthalpies on average without the coupling, and 0.03 below with it.", "The hull is built from a list of measured and predicted phases of these elements, in the same method. Most of those were relaxed by a learned potential and then loosely by DFT, which in a few left the potential's cell as it was.", "Without spin–orbit coupling, which lowers free atoms of Tl, Pb, Bi and Po, the cohesive energy is too high.", "The formation energy is relative to fcc Ca, hcp Mg and rhombohedral Bi.", "Our list of phases has no other structure of this formula, so none was compared.", "Its two gaps alone don't show whether spin–orbit coupling has inverted the bands.", "Without spin–orbit coupling, the gap in r²SCAN+rVV10 of a compound of Pb, Bi or Po can be far wider than the real one, as it is in PbTe and Bi₂Te₃.", "With spin–orbit coupling a gap in r²SCAN+rVV10 is usually too narrow, unless the bands are inverted, so it needn't be nearer the real one than the gap without."], "structure": {"cell": {"a": 4.735, "c": 7.652}, "sites": [["Ca", "1a", 0, 0, 0], ["Mg", "2d", "1/3", "2/3", 0.3715], ["Bi", "2d", "1/3", "2/3", 0.7591]], "relaxed_in": "r²SCAN+rVV10", "before_relaxation": {"source": "a measured one from the Crystallography Open Database", "space_group": "P-3m1", "cell": {"a": 4.724, "c": 7.651}, "sites": [["Ca", "1a", 0, 0, 0], ["Mg", "2d", "1/3", "2/3", 0.3699], ["Bi", "2d", "1/3", "2/3", 0.7587]]}}, "values": {"formation_energy_eV_per_atom": -0.698, "energy_above_hull_meV_per_atom": 0, "cohesive_energy_eV_per_atom": 2.89, "band_gap_eV": 1.05, "gap_is_direct": false, "least_direct_gap_eV": 1.15, "density_g_per_cm3": 5.66, "volume_Å3_per_atom": 29.72, "magnetic_order": "none", "formation_energy_with_spin_orbit_eV_per_atom": -0.669, "band_gap_with_spin_orbit_eV": 0.47, "least_direct_gap_with_spin_orbit_eV": 0.61, "dimensions_of_bonding": 3, "is_polar": false, "nearest_neighbours_Å": {"Mg–Bi": 2.91, "Ca–Bi": 3.3}, "neighbours": {"Ca": "6 Bi at 3.30 Å [octahedron]", "Mg": "4 Bi (3 at 2.91 and 1 at 2.97 Å) and 3 Mg at 3.37 Å", "Bi": "4 Mg (3 at 2.91 and 1 at 2.97 Å) and 3 Ca at 3.30 Å"}, "shortest_distances_of_other_pairs_Å": {"Ca–Mg": 3.94}, "lowest_mixture_of_other_formulas": [{"formula": "Mg3Bi2", "space_group": "P-3m1", "share_of_atoms": 0.5, "formation_energy_eV_per_atom": -0.31, "structure_is_from": "the Materials Project"}, {"formula": "Ca2MgBi2", "space_group": "Cmc2_1", "share_of_atoms": 0.5, "formation_energy_eV_per_atom": -0.899, "structure_is_from": "OQMD"}], "energy_above_that_mixture_meV_per_atom": -93}, "measured": ["Measured at 173 K: a = 4.724 Å and c = 7.651 Å (May et al., Inorganic Chemistry, 2011; COD 4326718). The relaxed volume is 0.5% larger. In the measured cell, the relaxed fractional coordinates put every atom within 0.02 Å of its measured place.", "The measured bulk modulus is 37 ± 3 GPa, by high-pressure x-ray diffraction, on a single crystal and a powder (Calderón-Cueva et al., arXiv:2606.00785, 2026).", "The measured thermal conductivity of the lattice is 2.91 W/(m K), at room temperature, by subtracting the electrons' calculated part (quoted on the web site rsc.org).", "Measured: density 5.8 g/cm³ (Al2CaSi2 type, direct density measurement).", "Measured: volume 29.76 Å³/atom (diffraction).", "Measured: volume 29.57 Å³/atom (173 K, diffraction)."], "notes_on_the_results": {"notes": ["The relaxed crystal is itself among the listed phases, one from the Materials Project, and the Materials Project or the COD lists a sample in its space group.", "No moments survive from a start with parallel spins.", "The band gap is indirect, from Γ to M. The least direct gap lies at Γ."]}, "run_times": {"relaxation_and_ground_state": ["r²SCAN+rVV10 single point, 3 runs (5 atoms): from 7 s (75 k-points) to 18 s (75 k-points, spin-polarised) on 4 vCPUs, summing to 38 s.", "r²SCAN+rVV10 relaxation (5 atoms, 75 k-points, 5 steps): 21 s on 4 vCPUs (AMD EPYC).", "r²SCAN+rVV10 single point with band energies, 2 runs (5 atoms, 75 k-points): 5 s (bands at 68 k-points) and 6 s (bands at 25 k-points) on 4 vCPUs (AMD EPYC).", "r²SCAN+rVV10+SOC single point with band energies (5 atoms, 75 k-points, bands at 9 k-points): 38 s on 4 vCPUs (Intel Xeon).", "r²SCAN+rVV10+SOC single point with band energies (5 atoms, 75 k-points, with a search for the band edges): 15 s on 16 vCPUs (AMD EPYC).", "Together these used 11 vCPU-minutes."]}}